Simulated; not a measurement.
{"formula": "SrTi4O8", "space_group": "P-1", "property": "band gap", "method": {"name": "HSE06, without phonons or spin–orbit coupling", "program": "dft", "known_error": "In our tests on seven magnetic oxides of Ti or V, HSE06's gap was 0.9 to 2.2 eV wider than the measured one."}, "notes": ["HSE06 can hold up moments and open a false gap in a compound that is really a metal, as many with one d electron or a mixed valence are.", "Coordinates of k are in the reciprocal axes of the conventional cell.", "The remaining notes are on the crystal's structure and ground state.", "r²SCAN+U can choose the wrong magnetic order, or give one to a crystal that really has none.", "A U can give moments to a compound with one d electron that really has none, as it does the metal SrVO₃, and VO₂, whose ions really pair.", "With a U, an order of the d orbitals can distort a crystal far more than it really does."], "structure": {"cell": {"a": 6.006, "b": 6.022, "c": 6.625, "alpha": 63.21, "beta": 78.73, "gamma": 60.62}, "sites": [["Sr", "1a", 0, 0, 0], ["Ti", "2i", 0.0101, 0.7191, 0.553], ["Ti", "2i", 0.4984, 0.2485, 0.5053], ["O", "2i", 0.155, 0.3245, 0.6807], ["O", "2i", 0.1575, 0.8432, 0.6777], ["O", "2i", 0.3058, 0.6842, 0.342], ["O", "2i", 0.319, 0.1868, 0.328]], "relaxed_in": "r²SCAN+U (U = 1.4 eV on Ti)", "starting_structure": "a calculated one from the Alexandria database"}, "values": {"band_gap_eV": 1.59, "gap_type": "indirect", "valence_top_at": "zone-boundary point k = (0.5, 0, −0.5)", "conduction_bottom_at": "Γ", "least_direct_gap_eV": 1.69, "least_direct_gap_at": "zone-boundary point k = (0.5, 0, 0)", "sizes_of_the_largest_moments_within_atomic_spheres_μB": {"Ti": 0.65}}, "ground_state": {"method": "r²SCAN+U", "program": "dft", "energy_above_hull_meV_per_atom": 78, "band_gap_eV": 0.85, "magnetic_order": "antiferromagnetic"}, "notes_on_the_results": {"notes": ["The remaining notes are on the crystal's structure and ground state.", "The crystal's relaxation began in space group C2/m with 13 atoms in the primitive cell, and didn't keep that symmetry.", "Against the structure on which the magnetic orders were first compared, the lowest one's relaxation shifts atoms by up to 0.07 Å."]}, "run_times": {"this_property": ["HSE06 single point with band energies (13 atoms, 48 k-points, bands at 6 k-points, spin-polarised): 93 s on 16 vCPUs (Intel Xeon)."]}}